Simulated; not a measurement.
{"formula": "Ti5Mn4Au", "space_group": "P4/mmm", "property": "magnetic moments under pressure", "method": {"name": "r²SCAN, from cells of slightly less and more volume with the shape and atoms relaxed, at 0 K", "program": "dft", "known_error": "In our tests of r²SCAN on three strongly magnetic metals, the net moment's fall with pressure was within 12% of the measured one in two of them, but three times too small in YFe₂, and in 29 crystals whose d ln m/d ln V was 1 or more, another meta-GGA found no magnetic order in half, and typically differed by a factor of two in the rest."}, "notes": ["The values leave out spin–orbit coupling.", "The remaining notes are on the crystal's structure and ground state.", "r²SCAN can give a metal moments that are too large, or that the real one lacks, and can choose the wrong order."], "caution": "Some of these results are doubtful; see the notes after them.", "structure": {"cell": {"a": 3.022, "c": 15.593}, "sites": [["Ti", "1a", 0, 0, 0], ["Ti", "2g", 0, 0, 0.1983], ["Ti", "2g", 0, 0, 0.3803], ["Mn", "2h", 0.5, 0.5, 0.0966], ["Mn", "2h", 0.5, 0.5, 0.2939], ["Au", "1d", 0.5, 0.5, 0.5]], "relaxed_in": "r²SCAN", "starting_structure": "a calculated one from the Alexandria database"}, "values": {"log_moment_slope_with_log_volume": 7.64, "hydrostatic_bulk_modulus_GPa": 92.8}, "ground_state": {"method": "r²SCAN", "program": "dft", "energy_above_hull_meV_per_atom": 40, "magnetic_order": "ferrimagnetic", "kind_of_order_is_decided_in_this_method": false}, "notes_on_the_results": {"notes": ["With 2% less and more volume (steps of 0.02 in ln V), and the shape and atoms relaxed, in the same magnetic order, the pressure changes by +1.86 and −1.85 GPa, which is a bulk modulus of 92.8 GPa. Each 1% of volume changes a by 0.27% and c by 0.46%.", "The integral of the spin density's size, which is 0.97 μB per atom, changes by −15.96% when squeezed and by +14.61% when stretched, so d ln m/d ln V is 7.64. The net moment changes by −0.404 and +0.296 μB per formula unit.", "Its elastic constants didn't settle whether the structure is mechanically stable, and these results are for it with its symmetry kept.", "The remaining notes are on the crystal's structure and ground state.", "The magnetic order is undecided, since the lowest states are too close to rank with confidence."]}, "run_times": {"this_property": ["r²SCAN relaxation in a fixed cell, 5 runs (10 atoms, 676 k-points, spin-polarised): from 26 s (2 steps) to 49 s (5 steps) on 16 vCPUs (AMD EPYC), summing to 3.0 min."]}}